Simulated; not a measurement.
{"formula": "Ni2PtGe4", "space_group": "R-3m", "property": "Bader charges", "method": {"name": "r²SCAN, with Bader's analysis of the density", "program": "our DFT code", "known_error": "In our tests on over 100 crystals, our DFT code's and VASP's mean charges of an element differed by 0.01 e in the median, and by about 0.3 e at most, in perchlorates, where our DFT code's match a calculation with all the electrons."}, "notes": ["Sites are numbered by element in the order of the structure's list, and are given only where an element's atoms differ by 0.05 e or more.", "A Bader charge is not an oxidation state: in a salt it's usually smaller, and in an alloy it also counts how the atoms share the space.", "Our own script averages the atoms' charges, and gives any maximum of the density on a bond between two like atoms of a non-metal or metalloid to those atoms.", "Electrons between the atoms, as in an electride, count as an atom's unless the density has a maximum there.", "The values leave out spin–orbit coupling."], "structure": {"cell": {"a": 3.816, "c": 25.404}, "sites": [["Ni", "6c", 0, 0, 0.1011], ["Pt", "3a", 0, 0, 0], ["Ge", "6c", 0, 0, 0.1972], ["Ge", "6c", 0, 0, 0.3868]], "relaxed_in": "r²SCAN", "starting_structure": "a calculated one from the Alexandria database"}, "values": {"mean_charges_e": {"Ni": -0.24, "Pt": -0.76, "Ge": 0.31}, "charges_of_unlike_sites_e": {"Ge1": 0.19, "Ge2": 0.44}, "mean_basin_volumes_Å3": {"Ni": 12.2, "Pt": 20.4, "Ge": 15.5}}, "ground_state": {"method": "r²SCAN", "program": "our DFT code", "energy_above_hull_meV_per_atom": 27, "magnetic_order": "none"}, "run_times": {"this_property": ["Our DFT code, r²SCAN single point with Bader charges (7 atoms, 968 k-points): 27 s on 4 vCPUs (AMD EPYC)."]}}